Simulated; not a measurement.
{"formula": "TiSe2", "space_group": "P-3m1", "property": "Seebeck coefficient against doping and temperature", "of": {"carriers": "electrons"}, "method": {"name": "Boltzmann equation at a constant relaxation time, on HSE06's bands with spin–orbit coupling, as our own script fitted them to its levels and r²SCAN's", "program": "The DFT code and BoltzTraP2 26.3.1", "known_error": "In our tests on five undoped semimetals at 300 K, it had the wrong sign in two, and missed the measured coefficients by 8 to 79 μV/K, while it gave another, Fe₂VAl, a false gap of about 1 eV. Our only test on a doped crystal whose bands overlap by over 0.1 eV in r²SCAN was Cu₃SbSe₄, which is really a semiconductor, and there it missed measured coefficients by up to 370 μV/K."}, "notes": ["BoltzTraP2 interpolated the bands from 492 k-points that symmetry leaves distinct, and misses further points near the edges by about 3 meV.", "Each mass is that of one parabolic band with as many electrons and the same conductivity or Seebeck coefficient. Those are of the electrons alone, and count the undoped crystal's own among them.", "The values without an axis are for grains of all orientations side by side.", "While one sign of carrier conducts, the coefficient depends on how the relaxation time changes with energy, and not on its length. The second set of values has scattering in proportion to the density of states, which in doped crystals missed measurements by more, nearly always falling short, and sometimes had the wrong sign. Among undoped semimetals it had the measured sign in CoSi, NbP, NbAs and TaAs, but on r²SCAN's bands not in Fe₂VAl.", "Doping only moves the Fermi level in the static crystal's bands, which is crude at 10²¹ per cm³. Phonon drag and polarons are left out, and whether the crystal can be so doped or so heated isn't calculated."], "caution": "Some of these results are doubtful; see the notes after them.", "structure": {"cell": {"a": 3.543, "c": 6.083}, "sites": [["Ti", "1a", 0, 0, 0], ["Se", "2d", "1/3", "2/3", 0.2501]], "relaxed_in": "r²SCAN+rVV10", "starting_structure": "a measured one from the Crystallography Open Database"}, "values": {"net_doping_per_cm3": [1e+18, 1e+19, 1e+20, 1e+21], "seebeck_coefficient_microvolt_per_K": {"300 K": [-16, -17, -28, -48], "600 K": [-17, -19, -36, -81], "900 K": [-16, -18, -34, -96]}, "seebeck_coefficient_with_scattering_by_density_of_states_microvolt_per_K": {"300 K": [83, 82, 69, -3], "600 K": [74, 76, 83, 26], "900 K": [59, 60, 67, 58]}, "seebeck_coefficient_by_axis_microvolt_per_K": {"a": {"300 K": [-12, -13, -24, -50], "600 K": [-13, -15, -32, -83], "900 K": [-14, -16, -31, -97]}, "c": {"300 K": [-115, -113, -101, -29], "600 K": [-109, -111, -118, -62], "900 K": [-54, -56, -78, -84]}}, "conductivity_over_relaxation_time_1e18_per_ohm_m_s": {"300 K": [24, 24, 26, 54], "600 K": [28, 28, 29, 54], "900 K": [34, 34, 35, 56]}, "conductivity_over_relaxation_time_by_axis_1e18_per_ohm_m_s": {"a": {"300 K": [34, 34, 36, 74], "600 K": [41, 41, 42, 76], "900 K": [49, 49, 50, 78]}, "c": {"300 K": [2.9, 3.0, 4.2, 13], "600 K": [3.4, 3.4, 4.2, 11], "900 K": [4.3, 4.3, 4.7, 9.7]}}, "undoped_seebeck_coefficient_microvolt_per_K": {"300 K": -16, "600 K": -17, "900 K": -16}, "undoped_seebeck_coefficient_with_scattering_by_density_of_states_microvolt_per_K": {"300 K": 83, "600 K": 74, "900 K": 59}, "undoped_seebeck_coefficient_by_axis_microvolt_per_K": {"a": {"300 K": -11, "600 K": -13, "900 K": -14}, "c": {"300 K": -115, "600 K": -109, "900 K": -53}}, "undoped_conductivity_over_relaxation_time_1e18_per_ohm_m_s": {"300 K": 24, "600 K": 28, "900 K": 34}, "undoped_conductivity_over_relaxation_time_by_axis_1e18_per_ohm_m_s": {"a": {"300 K": 34, "600 K": 41, "900 K": 49}, "c": {"300 K": 2.9, "600 K": 3.3, "900 K": 4.3}}, "undoped_carriers_of_each_sign_per_cm3": {"300 K": 1.2e+20, "600 K": 1.5e+20, "900 K": 2.1e+20}, "fermi_level_above_the_conduction_band_bottom_eV": {"300 K": [0.04, 0.04, 0.06, 0.19], "600 K": [0.01, 0.01, 0.04, 0.17], "900 K": [-0.02, -0.02, 0.0, 0.15]}, "conductivity_mass_in_electron_masses": {"300 K": [0.52, 0.52, 0.53, 0.6], "600 K": [0.56, 0.56, 0.57, 0.62], "900 K": [0.61, 0.61, 0.62, 0.66]}, "seebeck_mass_in_electron_masses": {"300 K": [1.7, 1.7, 1.7, 2.2], "600 K": [1.9, 1.9, 1.9, 2.1], "900 K": [2.0, 2.0, 2.0, 2.1]}, "highest_power_factor_over_relaxation_time_1e10_W_per_m_K2_s": {"300 K": 12, "600 K": 36, "900 K": 51}, "doping_at_that_power_factor_per_cm3": {"300 K": 1e+21, "600 K": 1e+21, "900 K": 1e+21}, "seebeck_coefficient_at_that_power_factor_microvolt_per_K": {"300 K": -48, "600 K": -81, "900 K": -96}, "overlap_of_these_bands_eV": 0.31}, "ground_state": {"method": "r²SCAN+rVV10", "program": "dft", "energy_above_hull_meV_per_atom": 0, "magnetic_order": "none"}, "notes_on_the_results": {"notes": ["The bands are r²SCAN's, corrected by a fit to HSE06's own levels at 89 k-points. Near the edges the fit misses a point that is left out of it by about 5 meV, on average.", "The bands have an overlap of 0.31 eV, against an overlap of 0.53 eV in r²SCAN with spin–orbit coupling. A narrow gap or an overlap can change much with the method, and these results with it.", "Within 0.3 eV of their bottom, the conduction bands have minima at L (3 valleys). Valleys with a barrier of under 15 meV between them count as one.", "If the real crystal has a gap, even HSE06 may leave it too narrow or closed, since the structure was relaxed without one, which can move the bonds that set it.", "The undoped crystal's own electrons and holes change the coefficient by 10 μV/K or more up to 10²¹ per cm³ at 300 K, up to 10²¹ at 600 K and up to 10²¹ at 900 K, and the second set's often at heavier doping and lower temperature too. Those values hang on the overlap, and on giving electrons and holes the same relaxation time.", "The undoped values hang on the overlap, and the coefficient above all on the assumption that electrons and holes have the same relaxation time. At 300, 600 and 900 K the two sets disagree even in its sign, so the bands alone don't settle it.", "The highest power factor is sought among the dopings of 10¹⁷ to 10²¹ per cm³ that give the coefficient the carriers' own sign, and leave the Fermi level within 0.5 eV of the overlap. At 300, 600 and 900 K it is still rising at one of those limits. At 300, 600 and 900 K its coefficient is under 100 μV/K in size, so the carriers' own conduction of heat would leave a poor thermoelectric.", "The remaining notes are on the crystal's structure and ground state.", "Only estimates put some other structures of this formula higher, so one may still be lower. They rest on stored DFT results in the DFT code's r²SCAN, shifted by a fit to the scale of the DFT code's r²SCAN+rVV10. Only the shift depends on structures that a learned potential relaxed."]}, "run_times": {"this_property": ["r²SCAN single point, 2 runs (3 atoms): 2 s (196 k-points) and 9 s (3,600 k-points) on 4 vCPUs (AMD EPYC).", "r²SCAN single point with band energies, 2 runs (3 atoms, 847 k-points): 5 s (bands at 26 k-points) and 9 s (bands at 348 k-points) on 4 vCPUs (Intel Xeon).", "r²SCAN single point with band energies (3 atoms, 847 k-points, bands at 1,356 k-points): 10 s on 16 vCPUs (AMD EPYC).", "r²SCAN+SOC single point with band energies, 5 runs (3 atoms, 972 k-points): from 13 s (bands at 76 k-points) to 19 s (bands at 244 k-points) on 16 vCPUs, summing to 87 s.", "r²SCAN+SOC single point with band energies, 2 runs (3 atoms, 972 k-points): 22 s (bands at 24 k-points) and 33 s (bands at 16 k-points) on 4 vCPUs.", "Gaussian-process model of a hybrid's correction to the bands, 4 runs: 1 to 2 s each on 4 vCPUs (AMD EPYC), summing to 5 s.", "HSE06+SOC single point with band energies, 3 runs (3 atoms, 144 k-points, light settings): from 2.3 min (bands at 20 k-points) to 6.9 min (bands at 25 k-points) on 16 vCPUs, summing to 11 min.", "BoltzTraP2, band interpolation and Boltzmann transport (3 atoms, 6 bands, 492 irreducible k-points): 10 s on 4 vCPUs (AMD EPYC).", "BoltzTraP2, band interpolation and search for valleys (3 atoms, 6 bands, 492 irreducible k-points): 7 s on 4 vCPUs (AMD EPYC).", "Together these used 3.6 vCPU-hours."]}}